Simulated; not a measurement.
{"formula": "Y2Pt8B", "space_group": "Amm2", "property": "orbital make-up of the electronic states", "method": {"name": "r²SCAN, with Löwdin's projections of the states", "program": "our DFT code", "known_error": "In our tests on 61 crystals, our DFT code and VASP agreed within 0.05 eV on a centre and 1 point on a share nine times in ten, but another choice of orbitals often changes a share by 10 to 60% of itself, and typically moves a centre by 0.1 eV, or by 0.3 for an early metal's d and 0.7 for a metal's p."}, "notes": ["Our DFT code projects the states on free atoms' orbitals, made orthogonal by Löwdin's method, and our own script averages over energy, so counts and shares are approximate.", "A shell's centre is the mean energy of the middle 80% of its filled states, over all its element's atoms, and its marks are the means around their 10% and 90% points. Its count includes its share of the bonds, so a formally empty shell has one too.", "Energies are from the Fermi level, and states are counted down to −12 eV, or −17 for Y 4d and B 2p. A shell may have gaps between its marks, so its centre is a mean and needn't be a level. Weight in a distant band can pull a mark far out, and the centre too.", "Densities of states are of both spins, and are converged to about 5%, except beside narrow peaks and in dips. Those at the Fermi level are averaged over about 0.1 eV, so beside a steep edge they take in its tail.", "The rest of the states lies in shells that aren't named, such as most elements' outer s, or in no orbital, as between the atoms. Most metals' empty p shells aren't projected on, so their neighbours' counts and shares take in part of that weight.", "The d shell of Y is wide enough to take in part of the neighbours' states, so its weight in the filled states and at the Fermi level can be too high.", "These states are calculated without spin–orbit coupling, which would split Pt 5d."], "structure": {"cell": {"a": 4.253, "b": 16.717, "c": 5.305}, "sites": [["Y", "4d", 0, 0.1189, 0], ["Pt", "2a", 0, 0, 0.4446], ["Pt", "2b", 0.5, 0, 0.8511], ["Pt", "4d", 0, 0.1976, 0.4974], ["Pt", "4e", 0.5, 0.1037, 0.4547], ["Pt", "4e", 0.5, 0.2434, 0.759], ["B", "2b", 0.5, 0, 0.2345]], "relaxed_in": "r²SCAN", "starting_structure": "a calculated one, made by putting other elements into a structure from the Materials Project or the Crystallography Open Database and relaxing it with the learned potential PET-OMat"}, "values": {"filled_shells": {"Y 4d": {"electrons_per_atom": 1.9, "centre_eV": -3.28, "lower_mark_eV": -6.3, "upper_mark_eV": -0.8}, "Pt 5d": {"electrons_per_atom": 8.9, "centre_eV": -3.45, "lower_mark_eV": -5.9, "upper_mark_eV": -1.2}, "B 2p": {"electrons_per_atom": 2.5, "centre_eV": -4.49, "lower_mark_eV": -6.8, "upper_mark_eV": -1.0}}, "states_at_the_fermi_level_per_eV_per_atom": 0.4, "mean_states_per_eV_per_atom_in_ranges_from_the_fermi_level": {"−1.5 to 0 eV": 0.74, "−0.3 to 0 eV": 0.45, "0 to 0.3 eV": 0.38, "0 to 1.5 eV": 0.39}, "shares_at_the_fermi_level_percent": {"Pt 5d": 63, "Y 4d": 11, "B 2p": 5, "the rest": 22}, "states_at_the_fermi_level_per_eV_per_atom_of_its_element": {"Y 4d": 0.24, "Pt 5d": 0.35, "B 2p": 0.23}}, "ground_state": {"method": "r²SCAN", "program": "our DFT code", "energy_above_hull_meV_per_atom": 32, "magnetic_order": "none"}, "notes_on_the_results": {"notes": ["Within 1.5 eV of the Fermi level the density of states, per eV and atom and averaged over about 0.1 eV, is highest (1.33) at the lower end of that range. Within 1.5 eV of the Fermi level it is lowest (0.32) at +0.85 eV."]}, "run_times": {"this_property": ["Our DFT code, r²SCAN single point with density of states (11 atoms, 392 k-points, 2,704-point k-mesh for the density of states): 78 s on 16 vCPUs (AMD EPYC)."]}}